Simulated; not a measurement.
{"formula": "ScSnTe", "space_group": "P4/nmm", "property": "optical response and colour of a metal", "method": {"name": "r²SCAN+rVV10", "program": "dft", "known_error": "In our tests on 21 metals, its reflectance near 633 nm missed the measured one by 4 percentage points in the median, but by 19 to 28 in copper, TiN and AuAl₂, and in an earlier test by 38 in VN."}, "notes": ["The spectrum is that of independent particles, without local fields or spin–orbit coupling. The free electrons' damping isn't calculated, but taken as 0.1 eV. The transitions between bands are smeared by 0.1 eV, and their lifetimes, which would smooth peaks and dips, are left out.", "A reflectance is a flat surface's at normal incidence, and the colour is that of its mirror reflection in daylight. They and ε are means over polarisations. The film is free-standing and has that mean ε, and the sunlight is AM1.5G. The sphere is far smaller than the wavelength, and a value for a range is a mean over photon energy. The dip is the lowest clear local minimum from 390 to 750 nm, and its place is only rough.", "The lowest plasmon is taken as the first energy at which ε₁ rises through zero with an ε₂ under 2, or under 5 if that zero is sharp. The strongest peak of energy loss can lie far higher. Over 8 eV ε₁ often grazes zero, so the plasmon can be many eV wide, and another zero could have counted. Its energy hasn't been tested against measurement."], "structure": {"origin_choice": 2, "cell": {"a": 4.076, "c": 8.995}, "sites": [["Sc", "2c", 0.25, 0.25, 0.2788], ["Sn", "2a", 0.75, 0.25, 0], ["Te", "2c", 0.25, 0.25, 0.6234]], "relaxed_in": "r²SCAN+rVV10", "starting_structure": "a calculated one from the Alexandria database"}, "values": {"unscreened_plasma_energy_of_free_electrons_eV": 4.81, "least_unscreened_plasma_energy_over_polarisations_eV": 2.42, "polarisation_of_plasmon_and_onset": "across c", "lowest_plasmon_eV": 16.01, "interband_onset_eV": null, "reflectance_percent": {"450 nm": 52, "550 nm": 46, "633 nm": 43, "650 nm": 43}, "permittivity_at_633_nm": {"ε1": 8.8, "ε2": 12}, "dip_in_reflectance": {"wavelength_nm": 630, "reflectance_percent": 43}, "interband_ε2": {"0.5 eV": 30, "0.75 eV": 21, "1 eV": 9.1, "1.25 eV": 5.8, "1.5 eV": 14, "2 eV": 12, "3 eV": 17, "5 eV": 7.5}, "colour_CIELAB": {"L*": 73, "a*": -1, "b*": -6, "C*": 6}, "sunlight_absorbed_by_an_opaque_piece_percent": 47, "daylight_through_a_10_nm_film_percent": 27, "width_of_hyperbolic_range_eV": 0.29, "absorption_of_a_small_sphere_in_water_um2_per_um3": {"400 to 700 nm": 12, "700 to 1350 nm": 7.0}, "mean_interband_ε2_from_800_to_2500_nm": 14}, "ground_state": {"method": "r²SCAN+rVV10", "program": "dft", "energy_above_hull_meV_per_atom": 83, "magnetic_order": "none"}, "notes_on_the_results": {"notes": ["The free electrons' plasma energy is 4.81 eV (5.6 across c and 2.4 along c). The plasmon is given for light polarised across c, where the crystal conducts best. That polarisation's ε₁ first rises through zero at 1.34 eV, but with an ε₂ of 8.3 that is too damped to count as a plasmon. The lowest zero that is sharp, or has little loss, is the plasmon at 16.01 eV.", "Up to 8 eV, the mean ε₂ of the transitions between bands has a local peak of 22 at 2.7 eV. For light polarised across c, the ε₂ of the transitions between bands is already over 1 at 0.3 eV, the lowest energy that is looked at, so no onset is given. A clear window, in which it stays under 1 just above the plasmon, is looked for only where the plasmon lies under 5 eV.", "At 633 nm, depending on the polarisation, it reflects 42% across c and 45% along c, a contrast of 3 points.", "Between 0.5 and 5 eV, a small sphere of it in water absorbs with its most prominent peak at 1.28 eV, where its cross-section for each volume is 14 μm² per μm³ and ε is −4.5 + 6.9i for the polarisation that absorbs most. By 5 eV that cross-section has risen further, to 69. The sphere's plasmon needs ε₁ near −3.5 and a small ε₂.", "From 0.96 eV to 1.25 eV the crystal is hyperbolic: ε₁ is negative for one polarisation and positive for another, and in both larger in size than ε₂. The loss matters least at 1.20 eV, where ε is −11 + 7.1i across c and 11 + 7.5i along c. Its lower end is set by the positive ε₁, and just beyond it ε is 7.8 + 7.8i along c. Its upper end is set by the negative ε₁, and just beyond it ε is −6.1 + 6.8i across c."]}, "run_times": {"this_property": ["r²SCAN+rVV10 single point with independent-particle optics (6 atoms, 384 k-points, 192-point k-mesh for the optics, 94 bands, k·p interpolation between the k-points): 36 s on 4 vCPUs (AMD EPYC)."]}}